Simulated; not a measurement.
{"formula": "Ba2Nb2O7", "space_group": "Cmc2_1", "property": "point defect", "of": {"defect": "C on O's site", "site": ["O", "4a", 0, 0.403, 0.2788]}, "method": {"name": "HSE06 supercell at one k-point, with the atoms held where r²SCAN left them after a search in PBEsol, and corrected for its size", "program": "VASP 6.6.1, with our DFT code for the band gap and the permittivities, and pydefect 0.10.1 for the correction"}, "notes": ["In such a compound of Nb, HSE06's gap may be too wide as well as too narrow, and the levels' depths err with it.", "The remaining notes are on the crystal's structure and ground state.", "In a wide-gap oxide of Ti, V, Nb, Ta, Mo or W, the gap in r²SCAN is typically 0 to 15% below the measured edge of absorption, by our tests."], "caution": "Some of these results are doubtful; see the notes after them.", "structure": {"cell": {"a": 4.018, "b": 27.277, "c": 6.019}, "sites": [["Ba", "4a", 0, 0.0514, 0], ["Ba", "4a", 0, 0.2008, 0.4276], ["Nb", "4a", 0, 0.3364, 0.451], ["Nb", "4a", 0, 0.4389, 0.9934], ["O", "4a", 0, 0.0531, 0.5242], ["O", "4a", 0, 0.1527, 0.9833], ["O", "4a", 0, 0.2873, 0.6632], ["O", "4a", 0, 0.2968, 0.2116], ["O", "4a", 0, 0.3906, 0.7828], ["O", "4a", 0, 0.403, 0.2788], ["O", "4a", 0, 0.4941, 0.7899]], "relaxed_in": "r²SCAN", "starting_structure": "a guess, made by putting other elements into another crystal's structure, and relaxing or resizing it with learned potentials"}, "values": {"host_band_gap_eV": 4.26, "stable_charges": [4, 3, 2, -2], "further_charges_may_be_stable": true, "transition_levels": [{"charges": "+4/+3", "above_valence_band_eV": 1.9, "below_conduction_band_eV": 2.36}, {"charges": "+3/+2", "above_valence_band_eV": 2.48, "below_conduction_band_eV": 1.77}, {"charges": "+2/-2", "above_valence_band_eV": 2.81, "below_conduction_band_eV": 1.44}]}, "ground_state": {"method": "r²SCAN", "program": "our DFT code", "energy_above_hull_meV_per_atom": 10, "magnetic_order": "none"}, "notes_on_the_results": {"notes": ["Charges from +4 to −2 were calculated, in a supercell of 88 atoms whose images lie 10.0 Å apart. There, at one mean-value k-point, away from Γ, VASP relaxed 27 defect structures with PBEsol, and then, with r²SCAN, the best at each charge that the defect held. A relaxation stops, often at its first step in the second functional, once it is predicted to gain under 4 meV more in the first or 8 meV in the second, and that gain is counted. One that runs out of steps may have up to 50 meV left. The size correction (after Kumagai and Oba) uses a static permittivity of 25 to 195 by axis. Of three sites it is on the one that is lowest at a charge of −2, by 0.04 and 1.41 eV in PBEsol. Its other charges were started only there, and on another site its levels may differ. Of the seven sites that O has, only three were calculated.", "VASP then ran HSE06 on seven of the defect's structures and on the perfect cell, with the atoms held. Those are the states that were stable in r²SCAN or might become so, and the hybrid hasn't tested any other charge. The valence-band top is the perfect cell's highest level, moved by r²SCAN's step from its k-point to the true top, and the gap of 4.3 eV is HSE06's by our DFT code.", "As the Fermi level rises through the gap, the defect's charge goes from +4 to +3, then +2, then −2. (+4/+3) lies 1.90 eV above the valence-band top and 2.36 eV below the conduction-band bottom. (+3/+2) lies 2.48 eV above the valence-band top and 1.77 eV below the conduction-band bottom. (+2/−2) lies 2.81 eV above the valence-band top and 1.44 eV below the conduction-band bottom. It takes more than one electron at once (negative U), and there the charge +1 lies 0.21 eV higher, 0 lies 0.51 eV higher and −1 lies 0.33 eV higher.", "Counting from the valence-band top, the study from r²SCAN's energies, in the same gap, has (+4/+3) at 1.96 eV; (+3/+2) at 2.62 eV; (+2/−2) at 2.75 eV.", "At a charge of −2, it has 2 Nb at 1.87 to 2.13 Å and 2 Ba at 2.86 Å, where O had 2 Nb at 1.98 to 2.09 Å and 2 Ba at 2.71 Å, and lies 0.3 Å off the site. At a charge of +2, it has 1 O at 1.30 Å, 1 Nb at 2.11 Å and 2 Ba at 2.69 Å, where O had 2 Nb at 1.98 to 2.09 Å and 2 Ba at 2.71 Å (of which 1 Nb is now 3.07 Å away), and lies 1.2 Å off the site, and one O atom has moved 1.2 Å towards the defect's site. At a charge of +3, with one unpaired electron and 64% of the atoms' spin on one C and one Nb, it has 1 O at 1.22 Å and 2 Ba at 2.70 Å, where O had 2 Nb at 1.98 to 2.09 Å and 2 Ba at 2.71 Å (of which 2 Nb are now 2.25 to 3.31 Å away), and lies 1.6 Å off the site, and one O atom has moved 1.8 Å towards the defect's site. At a charge of +4, it has 1 O at 1.16 Å and 2 Ba at 2.75 Å, where O had 2 Nb at 1.98 to 2.09 Å and 2 Ba at 2.71 Å (of which 2 Nb are now 2.48 to 3.62 Å away), and lies 1.9 Å off the site, and one O atom has moved 2.0 Å towards the defect's site.", "At a charge of +4, HSE06 leaves a force of 1.6 eV/Å, net of any in the perfect cell, on an atom, so that state might gain up to some tenths of an eV by relaxing.", "No charge more positive than +4 was calculated, though it may reach one, so a level may be missing. Only the nearest neighbours are listed, so longer bonds may be left out."], "on_the_method": {"known_error": "Only two deep acceptors' levels were checked, which were 0.06 and 0.13 eV deeper than measured."}}, "run_times": {"this_property": ["Our DFT code, r²SCAN single point (22 atoms, 40 k-points): 19 s on 4 vCPUs (AMD EPYC).", "Our DFT code, HSE06 single point (22 atoms, 36 k-points): 82 s on 16 vCPUs (AMD EPYC).", "Our DFT code, r²SCAN single point with band energies (22 atoms, 100 k-points, bands at 4 k-points): 35 s on 4 vCPUs (AMD EPYC).", "Our DFT code, r²SCAN DFPT Γ-point phonons, permittivity and Born charges with their ground state (22 atoms, 40 k-points, further k-points of its own for the field's response): 1.8 min on 16 vCPUs (AMD EPYC).", "Our DFT code, r²SCAN DFPT Γ-point phonons with their ground state (22 atoms, 120 k-points): 3.3 min on 16 vCPUs (AMD EPYC).", "pydefect, finite-size charge corrections, 34 runs: 2 to 4 s each on 4 vCPUs, summing to 93 s.", "Its runs, timed or not, include those on the perfect crystal, and the semilocal search for the defect's structures."]}}